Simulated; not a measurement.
{"formula": "C15H15N3S", "space_group": "P-1", "property": "refractive index and optical absorption", "method": {"name": "r²SCAN+rVV10 by independent particles, moved to HSE06's gap, without excitons, local fields, phonons or spin–orbit coupling", "program": "dft", "known_error": "In our tests on three crystals of molecules or rare-gas atoms the refractive index was 6 to 9% too high, partly because their relaxed cells are denser than the measured ones."}, "notes": ["Local fields, which are strong in a molecule or a molecular ion, would lower the index most along its bonds, and can halve the birefringence.", "The onsets rest on HSE06's gap, which is too narrow in such crystals, and leave out excitons, which lower a real edge and so take back much of that error, or reverse it. In our two tests, that gap lay 0.3 and 0.4 eV above the measured edge of absorption.", "Coordinates of k are in the reciprocal axes of the conventional cell.", "The remaining notes are on the crystal's structure and ground state.", "In a crystal of molecules, the gap in r²SCAN+rVV10 was typically 35 to 45% narrower than by G₀W₀ in our tests."], "values": {"refractive_index_at_long_wavelengths": 1.9, "electronic_permittivity": 3.6, "refractive_index_at_589_nm": 1.99, "refractive_index_at_589_nm_by_polarisation": {"at 51° from c": 1.66, "at 46° from a": 1.99, "at 36° from b": 2.27}, "birefringence_at_long_wavelengths": 0.486, "birefringence_at_589_nm": 0.615, "abbe_number": 11, "onset_of_direct_absorption_at_1_per_μm_eV": 3.53, "onset_above_band_gap_eV": 0.17, "onset_of_direct_absorption_at_10_per_μm_eV": 3.66, "direct_absorption_at_589_nm_per_μm": 0, "efficiency_of_an_ideal_solar_cell_0.5_μm_thick_by_direct_absorption_percent": 1.1}, "structure": {"cell": {"a": 5.762, "b": 10.217, "c": 11.341, "alpha": 106.24, "beta": 90.82, "gamma": 87.6}, "sites": [["C", "2i", 0.0266, 0.4596, 0.3344], ["C", "2i", 0.0757, 0.6967, 0.2642], ["C", "2i", 0.1045, 0.3884, 0.7829], ["C", "2i", 0.1306, 0.5074, 0.7478], ["C", "2i", 0.2078, 0.5447, 0.3814], ["C", "2i", 0.2151, 0.806, 0.9962], ["C", "2i", 0.2199, 0.8875, 0.9169], ["C", "2i", 0.2356, 0.6645, 0.3473], ["C", "2i", 0.2773, 0.9908, 0.687], ["C", "2i", 0.4067, 0.7224, 0.0072], ["C", "2i", 0.3888, 0.1968, 0.1415], ["C", "2i", 0.4186, 0.8865, 0.848], ["C", "2i", 0.3959, 0.279, 0.0624], ["C", "2i", 0.4301, 0.7528, 0.3957], ["C", "2i", 0.4327, 0.2651, 0.4967], ["H", "2i", 0.0071, 0.3672, 0.3619], ["H", "2i", 0.0934, 0.7912, 0.2402], ["H", "2i", 0.0594, 0.8075, 0.0492], ["H", "2i", 0.0717, 0.9524, 0.908], ["H", "2i", 0.2289, 0.3604, 0.8451], ["H", "2i", 0.2732, 0.5731, 0.7834], ["H", "2i", 0.2209, 0.094, 0.5598], ["H", "2i", 0.2349, 0.1973, 0.1957], ["H", "2i", 0.2467, 0.3456, 0.0575], ["H", "2i", 0.3286, 0.5171, 0.4452], ["H", "2i", 0.3772, 0.167, 0.4392], ["H", "2i", 0.2759, 0.3296, 0.5269], ["H", "2i", 0.3998, 0.6589, 0.0692], ["H", "2i", 0.416, 0.9777, 0.2274], ["H", "2i", 0.4649, 0.6903, 0.561], ["N", "2i", 0.3361, 0.0812, 0.6253], ["N", "2i", 0.4334, 0.9734, 0.7713], ["N", "2i", 0.4774, 0.8409, 0.3379], ["S", "2i", 0.0294, 0.9078, 0.6493]], "relaxed_in": "r²SCAN+rVV10", "starting_structure": "a measured one from the Crystallography Open Database"}, "ground_state": {"method": "r²SCAN+rVV10", "program": "dft", "energy_above_hull_meV_per_atom": 196, "magnetic_order": "none"}, "notes_on_the_results": {"notes": ["Every transition is moved up by 0.80 eV, which makes the least direct gap 3.52 eV, as in HSE06. The band gap in HSE06 is 3.36 eV, and without phonons nothing is absorbed between the two.", "The transition across r²SCAN+rVV10's least direct gap, at a point near k = (0.49, −0.13, 0.37), is weak: its Kane energy 2|p|²/m is 0.13 eV, as a mean over polarisations. The first transition at that point whose mean Kane energy is 1 eV or more lies 0.23 eV higher.", "Some polarisation reaches 1 per μm at 3.52 eV, and at 3.66 eV all of them do, a spread of 0.14 eV. The first polarisation lies at 30° from c and the last at 57° from c, 82° apart.", "Up to 11 eV, the mean ε₂, smoothed by 0.1 eV, has peaks of 7.9 at 3.9 eV, 2.7 at 5.2 eV, 4.3 at 6.2 eV and 1.4 at 8.7 eV.", "The remaining notes are on the crystal's structure and ground state.", "Its volume ends 9% smaller than in the measured structure from which it began. The calculation leaves out thermal and zero-point expansion."]}, "run_times": {"this_property": ["HSE06 single point with band energies (68 atoms, 16 k-points, bands at 5 k-points): 58 s on 32 vCPUs (Intel Xeon).", "r²SCAN+rVV10 single point with independent-particle optics (68 atoms, 30 k-points, 255 bands, k·p interpolation between the k-points): 81 s on 16 vCPUs (Intel Xeon).", "r²SCAN+rVV10 single point with independent-particle optics (68 atoms, 30 k-points, 1 k-point for the optics, 94 empty bands): 33 s on 16 vCPUs (Intel Xeon).", "Together these used 61 vCPU-minutes."]}}